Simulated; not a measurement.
{"formula": "La3Ag4Zn4", "space_group": "Immm", "property": "optical response and colour of a metal", "method": {"name": "r²SCAN", "program": "dft", "known_error": "In our tests on 21 metals, its reflectance near 633 nm missed the measured one by 4 percentage points in the median, but by 19 to 28 in copper, TiN and AuAl₂, and in an earlier test by 38 in VN."}, "notes": ["The spectrum is that of independent particles, without local fields or spin–orbit coupling. The free electrons' damping isn't calculated, but taken as 0.1 eV. The transitions between bands are smeared by 0.1 eV, and their lifetimes, which would smooth peaks and dips, are left out.", "A reflectance is a flat surface's at normal incidence, and the colour is that of its mirror reflection in daylight. They and ε are means over polarisations. The film is free-standing and has that mean ε, and the sunlight is AM1.5G. The sphere is far smaller than the wavelength, and a value for a range is a mean over photon energy.", "r²SCAN puts the filled d bands of Ag too high, so any transitions from them begin too low, in a true metal by some tenths of an eV. r²SCAN misplaces the f levels of La, so the transitions from or to them are unreliable.", "The lowest plasmon is taken as the first energy at which ε₁ rises through zero with an ε₂ under 2, or under 5 if that zero is sharp. The strongest peak of energy loss can lie far higher. Over 8 eV ε₁ often grazes zero, so the plasmon can be many eV wide, and another zero could have counted. Its energy hasn't been tested against measurement."], "values": {"unscreened_plasma_energy_of_free_electrons_eV": 3.96, "least_unscreened_plasma_energy_over_polarisations_eV": 3.72, "polarisation_of_plasmon_and_onset": "along a", "lowest_plasmon_eV": 10.88, "interband_onset_eV": null, "reflectance_percent": {"450 nm": 58, "550 nm": 64, "633 nm": 66, "650 nm": 67}, "permittivity_at_633_nm": {"ε1": -9.9, "ε2": 12}, "interband_ε2": {"0.5 eV": 105, "0.75 eV": 70, "1 eV": 39, "1.25 eV": 24, "1.5 eV": 16, "2 eV": 11, "3 eV": 4.7, "5 eV": 6.2}, "plasmonic_quality_−ε1/ε2_at_633_nm": 0.84, "colour_CIELAB": {"L*": 84, "a*": 0, "b*": 5, "C*": 5}, "sunlight_absorbed_by_an_opaque_piece_percent": 30, "daylight_through_a_10_nm_film_percent": 37, "width_of_hyperbolic_range_eV": 0.0, "absorption_of_a_small_sphere_in_water_um2_per_um3": {"400 to 700 nm": 34, "700 to 1350 nm": 4.2}, "mean_interband_ε2_from_800_to_2500_nm": 47}, "structure": {"cell": {"a": 3.96, "b": 4.566, "c": 27.499}, "sites": [["La", "2a", 0, 0, 0], ["La", "4j", 0.5, 0, 0.3539], ["Ag", "4i", 0, 0, 0.2546], ["Ag", "4j", 0.5, 0, 0.0962], ["Zn", "4i", 0, 0, 0.4529], ["Zn", "4j", 0.5, 0, 0.1925]], "relaxed_in": "r²SCAN", "starting_structure": "a calculated one from the Alexandria database"}, "ground_state": {"method": "r²SCAN", "program": "dft", "energy_above_hull_meV_per_atom": 38, "magnetic_order": "none"}, "notes_on_the_results": {"notes": ["The free electrons' plasma energy is 3.96 eV (4.2 along a, 4.0 along b and 3.7 along c). The plasmon is given for light polarised along a, where the crystal conducts best. With the transitions between bands, the lowest plasmon lies at 10.88 eV, where that polarisation's ε₁ rises through zero and ε₂, with the free electrons' part, is 1.0.", "Up to 8 eV, the mean ε₂ of the transitions between bands has a local peak of 6.8 at 4.3 eV. For light polarised along a, the ε₂ of the transitions between bands is already over 1 at 0.3 eV, the lowest energy that is looked at, so no onset is given. A clear window, in which it stays under 1 just above the plasmon, is looked for only where the plasmon lies under 5 eV.", "Between 0.5 and 5 eV, a small sphere of it in water absorbs with its most prominent peak at 3.06 eV, where its cross-section for each volume is 72 μm² per μm³ and ε is −2.4 + 3.4i for the polarisation that absorbs most. The sphere's plasmon needs ε₁ near −3.5 and a small ε₂.", "From 3.35 eV to 4.94 eV, ε₁ is negative for one polarisation and positive for another. But to count as hyperbolic it has to be larger in size than ε₂ in both, and no such range is 0.05 eV wide. Within that stretch it comes nearest at 3.56 eV, where ε is −1.8 + 5.8i along a, 0.26 + 4.0i along b and 1.3 + 4.1i along c."]}, "run_times": {"this_property": ["r²SCAN single point with independent-particle optics (11 atoms, 288 k-points, 189 bands, k·p interpolation between the k-points): 3.8 min on 4 vCPUs (AMD EPYC)."]}}